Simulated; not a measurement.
{"series": "ZrO2 with n Ge on cation sites and n Ti on cation sites, in a cell of 32 formula units, stress-free", "what_changes": "the number n", "about": "These values are gathered from the members' own records, and the series may have further members that aren't given here. A pair of members is compared in the methods that have both. The methods disagree on it if two put it in opposite orders, each by more than any stated margin, and it's otherwise too close to tell if one is within that margin. Signs are counted likewise. A percentage is null where the mean size is within the margin. Agreement between methods doesn't show that they're right.", "quantities": [{"quantity": "the monoclinic (P2₁/c) phase's energy over the polar phase's, in meV per formula unit", "methods_and_checks": ["DFT, from structures that the learned potential PET-MAD proposed. Each semilocal functional has its own relaxations, and any other method is a single point on those of r²SCAN+rVV10. The nearest checks against measurements follow, for r²SCAN+rVV10. The tetragonal phase's energy over the monoclinic's at 0 K, against the heats of that change in hot HfO2 and ZrO2: 28% too high on 2 values (mark 30%); the change is 98% off. This missed our marks. Whether the dopants with which one lab found a high remanent polarisation (Y, La, Sr, Ba, Nd, Sm and Er) favour polar over monoclinic HfO2, at 6.25%, more than those with a low one (Al, Ga, In, Mg, Co and Ni): 42 of 42 pairs go the right way. This met our marks. The order within either group wasn't tested. Which way HfO2's phases move with more Y, Sr, Ba, Mg or Ce, against experiment: 5 of 6 go the right way. This met our marks. The wrong one is Mg's."], "members": [{"member": "n = 0 (Zr32O64)", "r²SCAN+rVV10": -34.2, "r²SCAN": -50.4, "PBEsol": -52.7, "LDA": -39.5, "HSE06": -62.7, "RPA@r²SCAN": -39.3}, {"member": "n = 1 (Zr30GeTiO64)", "r²SCAN+rVV10": -32.6, "r²SCAN": -47.3, "PBEsol": -51.2, "LDA": -39.7, "HSE06": -59.7}, {"member": "n = 2 (Zr28Ge2Ti2O64)", "note": "Its own record lists a doubt. The cell that is listed as the polar phase is strongly distorted, and lies 34% of the way to the tetragonal phase.", "r²SCAN": -33.1, "PBEsol": -41.8, "LDA": -32.3, "HSE06": -43.5}]}, {"quantity": "the tetragonal (P4₂/nmc) phase's energy over the polar phase's, in meV per formula unit", "methods_and_checks": ["DFT, from structures that the learned potential PET-MAD proposed. Each semilocal functional has its own relaxations, and any other method is a single point on those of r²SCAN+rVV10. The nearest checks against measurements follow, for r²SCAN+rVV10. The tetragonal phase's energy over the monoclinic's at 0 K, against the heats of that change in hot HfO2 and ZrO2: 28% too high on 2 values (mark 30%); the change is 98% off. This missed our marks. Whether the dopants with which one lab found a high remanent polarisation (Y, La, Sr, Ba, Nd, Sm and Er) favour polar over monoclinic HfO2, at 6.25%, more than those with a low one (Al, Ga, In, Mg, Co and Ni): 42 of 42 pairs go the right way. This met our marks. The order within either group wasn't tested. Which way HfO2's phases move with more Y, Sr, Ba, Mg or Ce, against experiment: 5 of 6 go the right way. This met our marks. The wrong one is Mg's."], "members": [{"member": "n = 0 (Zr32O64)", "r²SCAN+rVV10": 26.8, "r²SCAN": 30.4, "PBEsol": 26.0, "LDA": 10.1, "HSE06": 31.7, "RPA@r²SCAN": 24.3}, {"member": "n = 1 (Zr30GeTiO64)", "r²SCAN+rVV10": -3.7, "r²SCAN": -0.1, "PBEsol": -0.5, "LDA": -15.7, "HSE06": 1.3}, {"member": "n = 2 (Zr28Ge2Ti2O64)", "note": "Its own record lists a doubt. The cell that is listed as the polar phase is strongly distorted, and lies 34% of the way to the tetragonal phase.", "r²SCAN": -12.6, "PBEsol": -13.3, "LDA": -26.0, "HSE06": -8.9}]}, {"quantity": "the polar phase's gap, in eV", "methods_and_checks": ["DFT, from structures that the learned potential PET-MAD proposed. Each semilocal functional has its own relaxations, and any other method is a single point on those of r²SCAN+rVV10. The gap counts a defect's level. The nearest checks against measurements follow. The HSE06 gap, against a film of Hf0.5Zr0.5O2: 6% too high on 1 value (mark 10%). This met our marks."], "members": [{"member": "n = 0 (Zr32O64)", "r²SCAN+rVV10": 4.4, "r²SCAN": 4.4, "PBEsol": 3.87, "LDA": 3.9, "HSE06": 5.52, "G₀W₀@r²SCAN": 5.76}, {"member": "n = 1 (Zr30GeTiO64)", "r²SCAN+rVV10": 3.44, "r²SCAN": 3.47, "PBEsol": 3.03, "LDA": 3.03, "HSE06": 4.7}, {"member": "n = 2 (Zr28Ge2Ti2O64)", "note": "Its own record lists a doubt. The cell that is listed as the polar phase is strongly distorted, and lies 34% of the way to the tetragonal phase.", "r²SCAN+rVV10": 3.55, "r²SCAN": 3.6, "PBEsol": 3.02, "LDA": 3.05, "HSE06": 4.83}], "agreement": {"margin": 0.03, "all methods": {"on_each_member's_sign": {"agree": 3, "disagree": 0}, "on_each_pair's_order": {"agree": 2, "disagree": 0, "too_close_to_tell": 1}}, "r²SCAN against r²SCAN+rVV10": {"on_each_member's_sign": {"agree": 3, "disagree": 0}, "on_each_pair's_order": {"agree": 3, "disagree": 0}, "mean_difference": 0.0267, "mean_absolute_difference_as_percent_of_the_mean_size": 0.7, "mean_absolute_difference_in_changes_between_members_as_percent_of_their_mean_size": 5.2}, "PBEsol against r²SCAN+rVV10": {"on_each_member's_sign": {"agree": 3, "disagree": 0}, "on_each_pair's_order": {"agree": 2, "disagree": 0, "too_close_to_tell": 1}, "mean_difference": -0.49, "mean_absolute_difference_as_percent_of_the_mean_size": 12.9, "mean_absolute_difference_in_changes_between_members_as_percent_of_their_mean_size": 12.5}, "LDA against r²SCAN+rVV10": {"on_each_member's_sign": {"agree": 3, "disagree": 0}, "on_each_pair's_order": {"agree": 2, "disagree": 0, "too_close_to_tell": 1}, "mean_difference": -0.47, "mean_absolute_difference_as_percent_of_the_mean_size": 12.4, "mean_absolute_difference_in_changes_between_members_as_percent_of_their_mean_size": 9.4}, "HSE06 against r²SCAN+rVV10": {"on_each_member's_sign": {"agree": 3, "disagree": 0}, "on_each_pair's_order": {"agree": 3, "disagree": 0}, "mean_difference": 1.22, "mean_absolute_difference_as_percent_of_the_mean_size": 32.1, "mean_absolute_difference_in_changes_between_members_as_percent_of_their_mean_size": 16.7}}}, {"quantity": "the barrier to uniform reversal by the tetragonal structure, in meV per formula unit", "methods_and_checks": ["DFT, from structures that the learned potential PET-MAD proposed. Each semilocal functional has its own relaxations, and any other method is a single point on those of r²SCAN+rVV10. A barrier is its top over the starting state, so it leaves out the larger climb from any lower structure on the way. Barriers have no measured values. The nearest checks against measurements follow, for r²SCAN+rVV10. The steepest slope of a uniform reversal's energy against its polarisation, on the route where it's least, against the coercive fields along c of (111) HfO2 films with Ce, Y or Zr: 7.7 times as large on 5 values (mark 50%). This missed our marks. Films switch by nuclei and moving walls."], "members": [{"member": "n = 0 (Zr32O64)", "r²SCAN+rVV10": 42.2, "r²SCAN": 40.8, "PBEsol": 41.5, "LDA": 39.0, "HSE06": 41.1, "RPA@r²SCAN": 45.6}, {"member": "n = 1 (Zr30GeTiO64)", "r²SCAN+rVV10": 26.1, "r²SCAN": 24.7, "PBEsol": 27.4, "LDA": 28.2, "HSE06": 24.1}, {"member": "n = 2 (Zr28Ge2Ti2O64)", "note": "Its own record lists a doubt. The cell that is listed as the polar phase is strongly distorted, and lies 34% of the way to the tetragonal phase.", "r²SCAN": 20.2, "PBEsol": 21.7, "LDA": 23.5, "HSE06": 24.6}]}, {"quantity": "the barrier to uniform reversal across the cation planes, in meV per formula unit", "methods_and_checks": ["DFT, from structures that the learned potential PET-MAD proposed. Each semilocal functional has its own relaxations, and any other method is a single point on those of r²SCAN+rVV10. A barrier is its top over the starting state, so it leaves out the larger climb from any lower structure on the way. Barriers have no measured values. The nearest checks against measurements follow, for r²SCAN+rVV10. The steepest slope of a uniform reversal's energy against its polarisation, on the route where it's least, against the coercive fields along c of (111) HfO2 films with Ce, Y or Zr: 7.7 times as large on 5 values (mark 50%). This missed our marks. Films switch by nuclei and moving walls."], "members": [{"member": "n = 0 (Zr32O64)", "r²SCAN+rVV10": 129.1, "r²SCAN": 142.4, "PBEsol": 134.8, "LDA": 130.7, "HSE06": 163.8, "RPA@r²SCAN": 144.0}, {"member": "n = 1 (Zr30GeTiO64)", "r²SCAN+rVV10": 129.6, "r²SCAN": 145.7, "PBEsol": 131.7, "LDA": 124.9, "HSE06": 167.1}, {"member": "n = 2 (Zr28Ge2Ti2O64)", "note": "Its own record lists a doubt. The cell that is listed as the polar phase is strongly distorted, and lies 34% of the way to the tetragonal phase. In r²SCAN, the reversed state of the route across the cation planes relaxed to a structure nearer to the tetragonal phase.", "PBEsol": 128.8, "LDA": 119.8, "HSE06": 176.5}]}, {"quantity": "the barrier on the lowest free path found, in meV per formula unit", "methods_and_checks": ["DFT, from structures that the learned potential PET-MAD proposed. Each semilocal functional has its own relaxations, and any other method is a single point on those of r²SCAN+rVV10. A barrier is its top over the starting state, so it leaves out the larger climb from any lower structure on the way. On a free path the rows of atoms needn't reverse in step, so its barrier depends on the cell's size. The main method is r²SCAN+rVV10. The other methods have only the saddle that is highest in the main one. Barriers have no measured values. The nearest checks against measurements follow, for r²SCAN+rVV10. The steepest slope of a uniform reversal's energy against its polarisation, on the route where it's least, against the coercive fields along c of (111) HfO2 films with Ce, Y or Zr: 7.7 times as large on 5 values (mark 50%). This missed our marks. Films switch by nuclei and moving walls."], "members": [{"member": "n = 0 (Zr32O64)", "note": "Its rows are in step at its top.", "r²SCAN+rVV10": 42.2, "r²SCAN": 40.8, "PBEsol": 41.6, "LDA": 38.3, "HSE06": 40.9}, {"member": "n = 1 (Zr30GeTiO64)", "r²SCAN+rVV10": 11.9, "r²SCAN": 10.3, "PBEsol": 15.2, "LDA": 14.5, "HSE06": 9.5}, {"member": "n = 2 (Zr28Ge2Ti2O64)", "note": "Its own record lists a doubt. The cell that is listed as the polar phase is strongly distorted, and lies 34% of the way to the tetragonal phase. In PET-MAD the free path passes through a structure 12 meV per formula unit below both polar states. The barrier that is given counts from the start, and the climb out of that structure is larger.", "r²SCAN": 0.4, "PBEsol": 2.8, "LDA": 5.0, "HSE06": 0.2}]}, {"quantity": "the polarisation that reverses by the tetragonal structure, in μC/cm²", "methods_and_checks": ["DFT, from structures that the learned potential PET-MAD proposed. Each semilocal functional has its own relaxations, and any other method is a single point on those of r²SCAN+rVV10. The nearest checks against measurements follow, for r²SCAN+rVV10. The polarisation by the tetragonal route, against spontaneous ones inferred from Y-doped HfO2 films: 12% off on 3 values (mark 20%). This met our marks. That polarisation, against √3 times the remanent one of (111) HfO2 films with Ce, Y or Zr: 2.1 times as large on 5 values (mark 20%); the changes are 46% off; 2 of 2 go the right way. This missed our marks. A remanent value counts only the part of a film that is polar and switches."], "members": [{"member": "n = 0 (Zr32O64)", "r²SCAN+rVV10": 53.7, "r²SCAN": 51.7, "PBEsol": 54.5, "LDA": 56.4}, {"member": "n = 1 (Zr30GeTiO64)", "r²SCAN+rVV10": 48.1, "r²SCAN": 45.1, "PBEsol": 49.5, "LDA": 52.4}, {"member": "n = 2 (Zr28Ge2Ti2O64)", "note": "Its own record lists a doubt. The cell that is listed as the polar phase is strongly distorted, and lies 34% of the way to the tetragonal phase.", "r²SCAN": 31.7, "PBEsol": 42.7, "LDA": 47.0}]}, {"quantity": "the polarisation that reverses across the cation planes, in μC/cm²", "methods_and_checks": ["DFT, from structures that the learned potential PET-MAD proposed. Each semilocal functional has its own relaxations, and any other method is a single point on those of r²SCAN+rVV10. The nearest checks against measurements follow, for r²SCAN+rVV10. The polarisation by the tetragonal route, against spontaneous ones inferred from Y-doped HfO2 films: 12% off on 3 values (mark 20%). This met our marks. That polarisation, against √3 times the remanent one of (111) HfO2 films with Ce, Y or Zr: 2.1 times as large on 5 values (mark 20%); the changes are 46% off; 2 of 2 go the right way. This missed our marks. A remanent value counts only the part of a film that is polar and switches."], "members": [{"member": "n = 0 (Zr32O64)", "r²SCAN+rVV10": 66.5, "r²SCAN": 67.8, "PBEsol": 66.2, "LDA": 66.1}, {"member": "n = 1 (Zr30GeTiO64)", "r²SCAN+rVV10": 72.7, "r²SCAN": 74.9, "PBEsol": 71.8, "LDA": 70.9}, {"member": "n = 2 (Zr28Ge2Ti2O64)", "note": "Its own record lists a doubt. The cell that is listed as the polar phase is strongly distorted, and lies 34% of the way to the tetragonal phase. In r²SCAN, the reversed state of the route across the cation planes relaxed to a structure nearer to the tetragonal phase.", "PBEsol": 81.1, "LDA": 78.8}]}]}